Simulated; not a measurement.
{"formula": "Ti6PdZn", "space_group": "Pm-3", "property": "electric field gradients and quadrupole couplings", "method": {"name": "r²SCAN", "program": "our DFT code", "known_error": "In our tests on 74 crystals, none a known magnet or with a U, 83 quadrupole couplings lay typically 10% from the measured ones, but small ones can be far off, and in four salts with nearly degenerate d orbitals Fe's Mössbauer splittings were mostly 1.6 to 3 times too large."}, "notes": ["The gradients are for atoms at rest. Vzz is the tensor's principal value of largest size. A coupling is the size of eQVzz/h, for the isotope's tabulated quadrupole moment Q (Stone, IAEA, INDC(NDS)-0833, 2021).", "The gradient at Pd is what is left of large parts that cancel. In our repeats of gradients over 0.3 × 10²¹ V/m² that passed our other checks, our DFT code's and VASP's sizes differed by over a quarter at 3 of 36 sites of Pd and 12 of 55 of Pt.", "The gradients are those of the magnetic state, whose order, uneven filling of the orbitals or slight distortion can give a site a gradient or an asymmetry that the structure's symmetry forbids. Where it makes a site's atoms differ, the largest is given. An NQR line leaves out the hyperfine field of that order, which would split it."], "caution": "Some of these results are doubtful; see the notes after them.", "values": {"sites": {"Ti": {"Vzz_1e21_V_per_m2": 4.38, "asymmetry": 0.46, "Vzz_axis": "along ⟨100⟩ (towards a neighbouring Ti)", "isotope": "49Ti", "quadrupole_coupling_size_MHz": 26.2, "highest_NQR_line_MHz": 5.49}, "Pd": {"Vzz_1e21_V_per_m2": -0.04}, "Zn": {"Vzz_1e21_V_per_m2": -0.06, "asymmetry": 0.0, "isotope": "67Zn", "quadrupole_coupling_size_MHz": 0.172, "highest_NQR_line_MHz": 0.052}}}, "structure": {"cell": {"a": 5.05}, "sites": [["Ti", "6f", 0.2526, 0, 0.5], ["Pd", "1a", 0, 0, 0], ["Zn", "1b", 0.5, 0.5, 0.5]], "relaxed_in": "r²SCAN", "starting_structure": "a calculated one from the Open Quantum Materials Database"}, "ground_state": {"method": "r²SCAN", "program": "our DFT code", "energy_above_hull_meV_per_atom": 10, "magnetic_order": "antiferromagnetic"}, "notes_on_the_results": {"notes": ["At Pd and Zn, a coarser mesh of k-points may change the gradient by up to a quarter, or by 0.04 × 10²¹ V/m² where it is small.", "At Pd the asymmetry comes out as 0.00, and 105Pd's coupling and highest NQR line as 0.58 and 0.174 MHz. Only Vzz is given as a value, and it shows only that the gradient is near zero, since in a metal so small a one may be mostly the k-mesh's noise.", "The remaining notes are on the crystal's structure and ground state.", "DFT often gives a metal weak moments that the real one lacks, so this one's may not be real.", "In its magnetic order, a distortion strains the crystal by up to 0.3% and shifts atoms by up to 0.02 Å, which is averaged out in the structure that is given."]}, "run_times": {"this_property": ["Our DFT code, r²SCAN single point with electric field gradients, 2 runs (16 atoms, spin-polarised): 26 s (7×7×7 k-mesh) and 47 s (9×9×9 k-mesh) on 16 vCPUs (AMD EPYC)."]}}